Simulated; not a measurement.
{"formula": "Y5Rh4Cu", "space_group": "P4/mmm", "property": "plasma frequency and Fermi velocity", "method": {"name": "r²SCAN", "program": "The DFT code and BoltzTraP2 26.3.1", "known_error": "In our tests on 28 metals, its plasma frequencies missed the measured ones by 13% in the median and were mostly too high, most of all in the magnets Fe and FeSn, at 1.7 and 2.6 times the measured."}, "notes": ["The sums over the Fermi surface are at 300 K, without spin–orbit coupling. The plasma frequency is Drude's, unscreened. All electrons are taken to have one mean free path λ, which isn't calculated. Correlations that make electrons heavier are left out."], "caution": "Some of these results are doubtful; see the notes after them.", "values": {"plasma_frequency_eV": 4.22, "rms_fermi_velocity_1e5_m_per_s": 5.28, "resistivity_times_mean_free_path_1e-16_ohm_m2": 15.7, "lowest_plasma_frequency_eV": 3.98, "highest_plasma_frequency_eV": 4.34, "resistivity_times_mean_free_path_along_best_axis_1e-16_ohm_m2": 13.7, "resistivity_times_mean_free_path_along_worst_axis_1e-16_ohm_m2": 21.7}, "structure": {"cell": {"a": 3.402, "c": 17.402}, "sites": [["Y", "1a", 0, 0, 0], ["Y", "2g", 0, 0, 0.1984], ["Y", "2g", 0, 0, 0.3961], ["Rh", "2h", 0.5, 0.5, 0.0992], ["Rh", "2h", 0.5, 0.5, 0.2982], ["Cu", "1d", 0.5, 0.5, 0.5]], "relaxed_in": "r²SCAN", "starting_structure": "a calculated one from the Alexandria database"}, "ground_state": {"method": "r²SCAN", "program": "dft", "energy_above_hull_meV_per_atom": 12, "magnetic_order": "none"}, "notes_on_the_results": {"notes": ["The plasma frequency is 4.34 eV in the ab plane and 3.98 along c, with a root mean square of 4.22. On their own k-mesh, these sums have 0.49 states per eV and atom at the Fermi level.", "The resistivity times λ is 13.7 × 10⁻¹⁶ Ω m² in the ab plane and 21.7 along c, with a harmonic mean of 15.7.", "A check of the slopes at some points suggests that the interpolation makes the plasma frequency about 6% too low."]}, "run_times": {"this_property": ["r²SCAN single point with band energies (10 atoms, 256 k-points, bands at 56 k-points): 21 s on 4 vCPUs (AMD EPYC).", "r²SCAN single point with band energies, 28 runs (10 atoms, 256 k-points): from 12 s (bands at 126 k-points) to 36 s (bands at 1,014 k-points) on 16 vCPUs (AMD EPYC), summing to 12 min.", "BoltzTraP2, band interpolation and Boltzmann transport, 5 runs (10 atoms): from 9 s (11 bands, 56 irreducible k-points) to 34 s (10 bands, 1,680 irreducible k-points) on 4 vCPUs (AMD EPYC), summing to 83 s.", "BoltzTraP2, band interpolation and Boltzmann transport, 2 runs (10 atoms): 2.1 min (10 bands, 4,466 irreducible k-points) and 13 min (11 bands, 12,168 irreducible k-points) on 32 vCPUs.", "Together these used 11 vCPU-hours."]}}